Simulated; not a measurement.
{"material": "amorphous Ba₀.₇Ti₀.₃O₁.₃ on 4H-SiC", "family": "amorphous insulators on GaN and silicon carbide", "design": {"channel": "4H-SiC", "host": "Ba", "guest": "Ti", "share": 0.3, "nitrogen": 0}, "what": "one periodic stack of amorphous Ba₀.₇Ti₀.₃O₁.₃ and 4H-SiC(0001), with two interfaces", "formula": "Ba28Ti12C120H24O64Si120", "method": "Quenched from the melt with the learned potential PET-MAD, and partly relaxed in r²SCAN with the channel's inner planes held. The barriers use this stack's line-up, HSE06 edges for the channel, and dielectric-dependent PBE0 edges for the vibrating glass. The channel is two mirrored halves, whose backs are capped with hydrogen and face each other across a gap.", "check_against_measurements": {"summary": "Barriers for holes were compared with 18 photoemission values from three groups, mostly of simple oxides on GaN. A change of insulator within one group's values was 0.63 eV off, against 1.03 eV for predicting no change, but among the metal oxides alone it was hardly better than predicting no change. Barriers for electrons failed the same check (1.6 eV off, no better than no change), and oxynitrides, the interface's own dipole and the other properties are unchecked.", "properties": {"barrier for holes": {"bar": "missed, with an error in a change of 0.63 eV, where 0.5 was allowed and predicting no change gives 1.03", "least_change_taken_as_resolved": "0.65 eV"}}, "failed": {"barrier for electrons": "an error in a change of 1.63 eV, against a bar of 0.50 and 1.60 for predicting no change"}}, "known_limit": "Against 12 measured cases on GaN and SiC, ten of this method's conduction edges were within about 0.8 eV, as often high as low. MgO's was about 3 eV too low, and that of an oxide of Al and Ti 1.5 eV too high. So a change in the barrier for electrons between insulators was no better than predicting none.", "caveats": ["By our own rule, a cell is partly crystallised if its cations' strongest Bragg peak is over half a perfect crystal's. Glassy ones have 0.15 to 0.4 of it, and some lie between.", "The hybrid's gaps of these glasses can miss those of real films by about 2 eV either way. Silica's is 9.9 eV against a measured 8.9 (Afanas'ev and Stesmans, 2000), and MgO's barriers on GaN are 2.3 eV for holes and 0.1 for electrons, against a measured 1.2 and 2.8 (Supardan and colleagues, 2019)."], "quench_ps": 13.8, "partly_crystallised": false, "strongest_bragg_peak_of_the_cations": 0.253, "barriers_ev": {"electrons": 0.333, "holes": 1.706}, "r2scan_gap_at_one_k_point_ev": 1.101, "largest_force_left_ev_angstrom": 0.408, "structure_from_learned_potential": {"lattice_angstrom": [[9.228, 5.328, 0.0], [-9.228, 5.328, 0.0], [0.0, 0.0, 49.901]], "sites_fractional": [["Si", 0.9986, 0.5002, 0.5403], ["Si", 0.1693, 0.843, 0.5487], ["Si", 0.9976, 0.9997, 0.5489], ["Si", 0.1609, 0.3284, 0.5504], ["Si", 0.3326, 0.6663, 0.5518], ["Si", 0.3262, 0.1621, 0.5496], ["Si", 0.4966, 0.4967, 0.5521], ["Si", 0.6662, 0.8369, 0.5524], ["Si", 0.4974, 0.0054, 0.5506], ["Si", 0.6681, 0.3329, 0.5512], ["Si", 0.8411, 0.6686, 0.5491], ["Si", 0.8277, 0.1724, 0.5512], ["C", 0.1667, 0.6702, 0.5376], ["C", 0.3331, 0.0022, 0.5356], ["C", 0.1632, 0.1658, 0.5362], ["C", 0.3307, 0.4988, 0.5382], ["C", 0.4981, 0.8342, 0.5384], ["C", 0.499, 0.3316, 0.5386], ["C", 0.6674, 0.6672, 0.539], ["C", 0.8316, 0.0043, 0.5384], ["C", 0.6649, 0.1687, 0.5368], ["C", 0.8303, 0.498, 0.5356], ["C", 0.0012, 0.8365, 0.5357], ["C", 0.9974, 0.3325, 0.5362], ["Si", 0.1681, 0.6685, 0.4983], ["Si", 0.3336, 0.0009, 0.4985], ["Si", 0.1664, 0.1664, 0.4988], ["Si", 0.3338, 0.5, 0.4998], ["Si", 0.5002, 0.8333, 0.5], ["Si", 0.4996, 0.3327, 0.4998], ["Si", 0.6662, 0.6671, 0.5001], ["Si", 0.8322, 0.0005, 0.4997], ["Si", 0.6658, 0.1666, 0.4992], ["Si", 0.8312, 0.499, 0.4977], ["Si", 0.0003, 0.8347, 0.4984], ["Si", 0.9992, 0.3317, 0.498], ["C", 0.1667, 0.5, 0.4862], ["C", 0.3333, 0.8333, 0.4862], ["C", 0.1667, 1.0, 0.4862], ["C", 0.3333, 0.3333, 0.4862], ["C", 0.5, 0.6667, 0.4862], ["C", 0.5, 0.1667, 0.4862], ["C", 0.6667, 0.5, 0.4862], ["C", 0.8333, 0.8333, 0.4862], ["C", 0.6667, 1.0, 0.4862], ["C", 0.8333, 0.3333, 0.4862], ["C", 0.0, 0.6667, 0.4862], ["C", 0.0, 0.1667, 0.4862], ["Si", 0.1667, 0.5, 0.4483], ["Si", 0.3333, 0.8333, 0.4483], ["Si", 0.1667, 1.0, 0.4483], ["Si", 0.3333, 0.3333, 0.4483], ["Si", 0.5, 0.6667, 0.4483], ["Si", 0.5, 0.1667, 0.4483], ["Si", 0.6667, 0.5, 0.4483], ["Si", 0.8333, 0.8333, 0.4483], ["Si", 0.6667, 1.0, 0.4483], ["Si", 0.8333, 0.3333, 0.4483], ["Si", 0.0, 0.6667, 0.4483], ["Si", 0.0, 0.1667, 0.4483], ["C", 0.1667, 0.6667, 0.4356], ["C", 0.3333, 0.0, 0.4356], ["C", 0.1667, 0.1667, 0.4356], ["C", 0.3333, 0.5, 0.4356], ["C", 0.5, 0.8333, 0.4356], ["C", 0.5, 0.3333, 0.4356], ["C", 0.6667, 0.6667, 0.4356], ["C", 0.8333, 0.0, 0.4356], ["C", 0.6667, 0.1667, 0.4356], ["C", 0.8333, 0.5, 0.4356], ["C", 0.0, 0.8333, 0.4356], ["C", 0.0, 0.3333, 0.4356], ["Si", 0.1667, 0.6667, 0.3978], ["Si", 0.3333, 0.0, 0.3978], ["Si", 0.1667, 0.1667, 0.3978], ["Si", 0.3333, 0.5, 0.3978], ["Si", 0.5, 0.8333, 0.3978], ["Si", 0.5, 0.3333, 0.3978], ["Si", 0.6667, 0.6667, 0.3978], ["Si", 0.8333, 0.0, 0.3978], ["Si", 0.6667, 0.1667, 0.3978], ["Si", 0.8333, 0.5, 0.3978], ["Si", 0.0, 0.8333, 0.3978], ["Si", 0.0, 0.3333, 0.3978], ["C", 1.0, 0.5, 0.3853], ["C", 0.1667, 0.8333, 0.3853], ["C", 0.0, 0.0, 0.3853], ["C", 0.1667, 0.3333, 0.3853], ["C", 0.3333, 0.6667, 0.3853], ["C", 0.3333, 0.1667, 0.3853], ["C", 0.5, 0.5, 0.3853], ["C", 0.6667, 0.8333, 0.3853], ["C", 0.5, 1.0, 0.3853], ["C", 0.6667, 0.3333, 0.3853], ["C", 0.8333, 0.6667, 0.3853], ["C", 0.8333, 0.1667, 0.3853], ["Si", 1.0, 0.5, 0.3473], ["Si", 0.1667, 0.8333, 0.3473], ["Si", 0.0, 0.0, 0.3473], ["Si", 0.1667, 0.3333, 0.3473], ["Si", 0.3333, 0.6667, 0.3473], ["Si", 0.3333, 0.1667, 0.3473], ["Si", 0.5, 0.5, 0.3473], ["Si", 0.6667, 0.8333, 0.3473], ["Si", 0.5, 1.0, 0.3473], ["Si", 0.6667, 0.3333, 0.3473], ["Si", 0.8333, 0.6667, 0.3473], ["Si", 0.8333, 0.1667, 0.3473], ["C", 0.1667, 0.6667, 0.3347], ["C", 0.3333, 0.0, 0.3347], ["C", 0.1667, 0.1667, 0.3347], ["C", 0.3333, 0.5, 0.3347], ["C", 0.5, 0.8333, 0.3347], ["C", 0.5, 0.3333, 0.3347], ["C", 0.6667, 0.6667, 0.3347], ["C", 0.8333, 0.0, 0.3347], ["C", 0.6667, 0.1667, 0.3347], ["C", 0.8333, 0.5, 0.3347], ["C", 0.0, 0.8333, 0.3347], ["C", 0.0, 0.3333, 0.3347], ["H", 0.1667, 0.6667, 0.3133], ["H", 0.3333, 0.0, 0.3133], ["H", 0.1667, 0.1667, 0.3133], ["H", 0.3333, 0.5, 0.3133], ["H", 0.5, 0.8333, 0.3133], ["H", 0.5, 0.3333, 0.3133], ["H", 0.6667, 0.6667, 0.3133], ["H", 0.8333, 0.0, 0.3133], ["H", 0.6667, 0.1667, 0.3133], ["H", 0.8333, 0.5, 0.3133], ["H", 0.0, 0.8333, 0.3133], ["H", 0.0, 0.3333, 0.3133], ["Si", 0.0028, 0.5066, 0.0009], ["Si", 0.1633, 0.8353, 0.9994], ["Si", 0.9985, 0.0003, 0.9996], ["Si", 0.1689, 0.3333, 0.0008], ["Si", 0.3342, 0.6705, 0.9979], ["Si", 0.3303, 0.1622, 0.9995], ["Si", 0.4994, 0.5001, 0.0079], ["Si", 0.6631, 0.8342, 0.9985], ["Si", 0.4998, 0.0022, 0.999], ["Si", 0.6659, 0.3358, 0.9985], ["Si", 0.8377, 0.6706, 0.9995], ["Si", 0.835, 0.1715, 0.0012], ["C", 0.1686, 0.6707, 0.0125], ["C", 0.3322, 0.9995, 0.0127], ["C", 0.1662, 0.1661, 0.0124], ["C", 0.3334, 0.5022, 0.0127], ["C", 0.4994, 0.835, 0.0122], ["C", 0.4985, 0.3318, 0.0127], ["C", 0.6681, 0.668, 0.0122], ["C", 0.8319, 0.0012, 0.012], ["C", 0.6671, 0.1709, 0.0122], ["C", 0.8321, 0.5016, 0.0119], ["C", 0.9982, 0.8352, 0.0132], ["C", 0.0036, 0.3378, 0.0132], ["Si", 0.1676, 0.6682, 0.0501], ["Si", 0.3327, 0.9991, 0.0501], ["Si", 0.166, 0.1657, 0.0503], ["Si", 0.3325, 0.5007, 0.0512], ["Si", 0.4997, 0.8342, 0.0498], ["Si", 0.4998, 0.3319, 0.0511], ["Si", 0.6679, 0.668, 0.051], ["Si", 0.8327, 0.0001, 0.0501], ["Si", 0.6667, 0.1674, 0.0501], ["Si", 0.8333, 0.5002, 0.0501], ["Si", 0.0, 0.8337, 0.0505], ["Si", 0.0005, 0.334, 0.0507], ["C", 0.1667, 0.5, 0.063], ["C", 0.3333, 0.8333, 0.063], ["C", 0.1667, 1.0, 0.063], ["C", 0.3333, 0.3333, 0.063], ["C", 0.5, 0.6667, 0.063], ["C", 0.5, 0.1667, 0.063], ["C", 0.6667, 0.5, 0.063], ["C", 0.8333, 0.8333, 0.063], ["C", 0.6667, 1.0, 0.063], ["C", 0.8333, 0.3333, 0.063], ["C", 0.0, 0.6667, 0.063], ["C", 0.0, 0.1667, 0.063], ["Si", 0.1667, 0.5, 0.1009], ["Si", 0.3333, 0.8333, 0.1009], ["Si", 0.1667, 1.0, 0.1009], ["Si", 0.3333, 0.3333, 0.1009], ["Si", 0.5, 0.6667, 0.1009], ["Si", 0.5, 0.1667, 0.1009], ["Si", 0.6667, 0.5, 0.1009], ["Si", 0.8333, 0.8333, 0.1009], ["Si", 0.6667, 1.0, 0.1009], ["Si", 0.8333, 0.3333, 0.1009], ["Si", 0.0, 0.6667, 0.1009], ["Si", 0.0, 0.1667, 0.1009], ["C", 0.1667, 0.6667, 0.1136], ["C", 0.3333, 0.0, 0.1136], ["C", 0.1667, 0.1667, 0.1136], ["C", 0.3333, 0.5, 0.1136], ["C", 0.5, 0.8333, 0.1136], ["C", 0.5, 0.3333, 0.1136], ["C", 0.6667, 0.6667, 0.1136], ["C", 0.8333, 0.0, 0.1136], ["C", 0.6667, 0.1667, 0.1136], ["C", 0.8333, 0.5, 0.1136], ["C", 0.0, 0.8333, 0.1136], ["C", 0.0, 0.3333, 0.1136], ["Si", 0.1667, 0.6667, 0.1514], ["Si", 0.3333, 0.0, 0.1514], ["Si", 0.1667, 0.1667, 0.1514], ["Si", 0.3333, 0.5, 0.1514], ["Si", 0.5, 0.8333, 0.1514], ["Si", 0.5, 0.3333, 0.1514], ["Si", 0.6667, 0.6667, 0.1514], ["Si", 0.8333, 0.0, 0.1514], ["Si", 0.6667, 0.1667, 0.1514], ["Si", 0.8333, 0.5, 0.1514], ["Si", 0.0, 0.8333, 0.1514], ["Si", 0.0, 0.3333, 0.1514], ["C", 1.0, 0.5, 0.1639], ["C", 0.1667, 0.8333, 0.1639], ["C", 0.0, 0.0, 0.1639], ["C", 0.1667, 0.3333, 0.1639], ["C", 0.3333, 0.6667, 0.1639], ["C", 0.3333, 0.1667, 0.1639], ["C", 0.5, 0.5, 0.1639], ["C", 0.6667, 0.8333, 0.1639], ["C", 0.5, 1.0, 0.1639], ["C", 0.6667, 0.3333, 0.1639], ["C", 0.8333, 0.6667, 0.1639], ["C", 0.8333, 0.1667, 0.1639], ["Si", 1.0, 0.5, 0.2018], ["Si", 0.1667, 0.8333, 0.2018], ["Si", 0.0, 0.0, 0.2018], ["Si", 0.1667, 0.3333, 0.2018], ["Si", 0.3333, 0.6667, 0.2018], ["Si", 0.3333, 0.1667, 0.2018], ["Si", 0.5, 0.5, 0.2018], ["Si", 0.6667, 0.8333, 0.2018], ["Si", 0.5, 1.0, 0.2018], ["Si", 0.6667, 0.3333, 0.2018], ["Si", 0.8333, 0.6667, 0.2018], ["Si", 0.8333, 0.1667, 0.2018], ["C", 0.1667, 0.6667, 0.2145], ["C", 0.3333, 0.0, 0.2145], ["C", 0.1667, 0.1667, 0.2145], ["C", 0.3333, 0.5, 0.2145], ["C", 0.5, 0.8333, 0.2145], ["C", 0.5, 0.3333, 0.2145], ["C", 0.6667, 0.6667, 0.2145], ["C", 0.8333, 0.0, 0.2145], ["C", 0.6667, 0.1667, 0.2145], ["C", 0.8333, 0.5, 0.2145], ["C", 0.0, 0.8333, 0.2145], ["C", 0.0, 0.3333, 0.2145], ["H", 0.1667, 0.6667, 0.2359], ["H", 0.3333, 0.0, 0.2359], ["H", 0.1667, 0.1667, 0.2359], ["H", 0.3333, 0.5, 0.2359], ["H", 0.5, 0.8333, 0.2359], ["H", 0.5, 0.3333, 0.2359], ["H", 0.6667, 0.6667, 0.2359], ["H", 0.8333, 0.0, 0.2359], ["H", 0.6667, 0.1667, 0.2359], ["H", 0.8333, 0.5, 0.2359], ["H", 0.0, 0.8333, 0.2359], ["H", 0.0, 0.3333, 0.2359], ["O", 0.5768, 0.8966, 0.8874], ["Ba", 0.7108, 0.659, 0.6129], ["O", 0.7997, 0.206, 0.8178], ["O", 0.595, 0.4766, 0.8401], ["Ba", 0.4745, 0.2588, 0.6169], ["O", 0.7355, 0.6833, 0.7757], ["O", 0.8792, 0.1992, 0.7461], ["O", 0.4606, 0.4296, 0.6567], ["O", 0.4925, 0.0239, 0.5823], ["O", 0.9986, 0.994, 0.9667], ["O", 0.8763, 0.6621, 0.58], ["O", 0.3261, 0.275, 0.7717], ["O", 0.3163, 0.6632, 0.5843], ["Ti", 0.3629, 0.7862, 0.7477], ["Ba", 0.6884, 0.4838, 0.6784], ["Ti", 0.9817, 0.3489, 0.8276], ["O", 0.1744, 0.1201, 0.6318], ["O", 0.8495, 0.8325, 0.9193], ["Ba", 0.997, 0.5453, 0.8834], ["O", 0.5216, 0.8436, 0.7255], ["O", 0.9085, 0.0825, 0.697], ["Ba", 0.2728, 0.801, 0.8201], ["O", 0.4877, 0.4853, 0.5848], ["O", 0.9961, 0.9837, 0.5823], ["Ba", 0.9055, 0.0939, 0.6179], ["O", 0.4974, 0.582, 0.8871], ["Ti", 0.9875, 0.8735, 0.8839], ["O", 0.0025, 0.5039, 0.968], ["O", 0.1017, 0.8879, 0.7943], ["O", 0.8441, 0.6812, 0.9666], ["O", 0.4925, 0.7511, 0.8374], ["Ba", 0.9551, 0.8974, 0.672], ["O", 0.3426, 0.6694, 0.7757], ["Ti", 0.9797, 0.8434, 0.9448], ["Ba", 0.5423, 0.2197, 0.8733], ["O", 0.8793, 0.7382, 0.7146], ["O", 0.9704, 0.3586, 0.6295], ["Ti", 0.1343, 0.9816, 0.6043], ["Ti", 0.4564, 0.7235, 0.8729], ["Ba", 0.1572, 0.3957, 0.7607], ["O", 0.6452, 0.3401, 0.966], ["O", 0.7997, 0.7761, 0.8622], ["O", 0.3308, 0.1536, 0.7163], ["Ba", 0.148, 0.9309, 0.7461], ["Ba", 0.7698, 0.8842, 0.741], ["O", 0.1682, 0.3373, 0.968], ["Ba", 0.0605, 0.6263, 0.6064], ["Ba", 0.4947, 0.5701, 0.7992], ["O", 0.4277, 0.4577, 0.7227], ["Ba", 0.2019, 0.1194, 0.8187], ["O", 0.4146, 0.0864, 0.8307], ["O", 0.7841, 0.4632, 0.6345], ["O", 0.66, 0.8203, 0.9668], ["O", 0.0907, 0.8521, 0.9151], ["Ba", 0.5838, 0.1759, 0.7914], ["O", 0.8037, 0.3241, 0.7003], ["O", 0.0448, 0.8323, 0.6285], ["Ba", 0.3159, 0.8257, 0.931], ["O", 0.399, 0.96, 0.761], ["Ti", 0.6555, 0.5866, 0.8694], ["O", 0.34, 0.1632, 0.9674], ["O", 0.8262, 0.1972, 0.5833], ["Ti", 0.0176, 0.3542, 0.9541], ["Ti", 0.4226, 0.3083, 0.7398], ["O", 0.7293, 0.5081, 0.8908], ["O", 0.3307, 0.6587, 0.9662], ["O", 0.1269, 0.3314, 0.812], ["Ti", 0.79, 0.3111, 0.6162], ["O", 0.1886, 0.7155, 0.7308], ["Ba", 0.6039, 0.5827, 0.9372], ["O", 0.5973, 0.3198, 0.7453], ["O", 0.4498, 0.3092, 0.9195], ["O", 0.661, 0.1572, 0.6341], ["O", 0.0493, 0.0569, 0.8746], ["O", 0.0086, 0.5329, 0.827], ["Ba", 0.0784, 0.5759, 0.6795], ["O", 0.8538, 0.1931, 0.9684], ["Ba", 0.5523, 0.1017, 0.7115], ["Ti", 0.491, 0.2074, 0.9425], ["O", 0.2736, 0.6569, 0.8834], ["O", 0.0663, 0.8054, 0.8608], ["O", 0.6715, 0.8462, 0.5851], ["O", 0.7136, 0.7901, 0.6567], ["O", 0.5045, 0.0149, 0.9669], ["Ba", 0.199, 0.3265, 0.8912], ["O", 0.1419, 0.834, 0.9673], ["O", 0.2965, 0.1398, 0.5818], ["O", 0.1036, 0.3876, 0.7079], ["O", 0.5254, 0.104, 0.9181], ["Ba", 0.2354, 0.2702, 0.6813], ["O", 0.1305, 0.3067, 0.5818], ["O", 0.9774, 0.3055, 0.8629], ["O", 0.2935, 0.6615, 0.6535], ["Ba", 0.7788, 0.0088, 0.851], ["Ba", 0.2796, 0.457, 0.6171], ["Ba", 0.4869, 0.6711, 0.6831], ["O", 0.0127, 0.3473, 0.9197], ["Ba", 0.7199, 0.0088, 0.9313], ["O", 0.1784, 0.8587, 0.5814], ["Ti", 0.9157, 0.2434, 0.711], ["Ba", 0.4968, 0.8767, 0.6172], ["O", 0.6919, 0.3492, 0.5838], ["Ba", 0.8395, 0.5547, 0.7471], ["Ba", 0.8892, 0.6906, 0.8176]]}, "structure_after_r2scan": {"lattice_angstrom": [[9.228, 5.328, 0.0], [-9.228, 5.328, 0.0], [0.0, 0.0, 49.901]], "sites_fractional": [["Si", 0.998, 0.4985, 0.5402], ["Si", 0.1697, 0.8421, 0.5478], ["Si", 0.9979, 0.999, 0.5487], ["Si", 0.1622, 0.3287, 0.5499], ["Si", 0.3337, 0.6656, 0.5509], ["Si", 0.3261, 0.1613, 0.549], ["Si", 0.4987, 0.4967, 0.5516], ["Si", 0.6667, 0.8354, 0.552], ["Si", 0.4978, 0.0054, 0.55], ["Si", 0.6692, 0.332, 0.5505], ["Si", 0.8407, 0.6679, 0.5487], ["Si", 0.8286, 0.1702, 0.5509], ["C", 0.1665, 0.6688, 0.5372], ["C", 0.3337, 0.0017, 0.5351], ["C", 0.1632, 0.1654, 0.536], ["C", 0.3322, 0.4984, 0.5379], ["C", 0.4991, 0.8343, 0.5382], ["C", 0.4993, 0.3308, 0.5383], ["C", 0.6678, 0.6666, 0.5386], ["C", 0.832, 0.0028, 0.5382], ["C", 0.6661, 0.1677, 0.5365], ["C", 0.8307, 0.4977, 0.5352], ["C", 0.0011, 0.8359, 0.5355], ["C", 0.9979, 0.3317, 0.5361], ["Si", 0.1676, 0.6679, 0.4981], ["Si", 0.3336, 0.0009, 0.4984], ["Si", 0.1663, 0.1664, 0.4988], ["Si", 0.334, 0.4997, 0.4997], ["Si", 0.5005, 0.8334, 0.4999], ["Si", 0.4997, 0.3322, 0.4997], ["Si", 0.6665, 0.667, 0.5], ["Si", 0.8323, 0.0003, 0.4997], ["Si", 0.6661, 0.1664, 0.4991], ["Si", 0.8314, 0.4988, 0.4976], ["Si", 0.0003, 0.8347, 0.4984], ["Si", 0.9992, 0.3317, 0.498], ["C", 0.1667, 0.5, 0.4862], ["C", 0.3333, 0.8333, 0.4862], ["C", 0.1667, 1.0, 0.4862], ["C", 0.3333, 0.3333, 0.4862], ["C", 0.5, 0.6667, 0.4862], ["C", 0.5, 0.1667, 0.4862], ["C", 0.6667, 0.5, 0.4862], ["C", 0.8333, 0.8333, 0.4862], ["C", 0.6667, 1.0, 0.4862], ["C", 0.8333, 0.3333, 0.4862], ["C", 0.0, 0.6667, 0.4862], ["C", 0.0, 0.1667, 0.4862], ["Si", 0.1667, 0.5, 0.4483], ["Si", 0.3333, 0.8333, 0.4483], ["Si", 0.1667, 1.0, 0.4483], ["Si", 0.3333, 0.3333, 0.4483], ["Si", 0.5, 0.6667, 0.4483], ["Si", 0.5, 0.1667, 0.4483], ["Si", 0.6667, 0.5, 0.4483], ["Si", 0.8333, 0.8333, 0.4483], ["Si", 0.6667, 1.0, 0.4483], ["Si", 0.8333, 0.3333, 0.4483], ["Si", 0.0, 0.6667, 0.4483], ["Si", 0.0, 0.1667, 0.4483], ["C", 0.1667, 0.6667, 0.4356], ["C", 0.3333, 0.0, 0.4356], ["C", 0.1667, 0.1667, 0.4356], ["C", 0.3333, 0.5, 0.4356], ["C", 0.5, 0.8333, 0.4356], ["C", 0.5, 0.3333, 0.4356], ["C", 0.6667, 0.6667, 0.4356], ["C", 0.8333, 0.0, 0.4356], ["C", 0.6667, 0.1667, 0.4356], ["C", 0.8333, 0.5, 0.4356], ["C", 0.0, 0.8333, 0.4356], ["C", 0.0, 0.3333, 0.4356], ["Si", 0.1667, 0.6667, 0.3978], ["Si", 0.3333, 0.0, 0.3978], ["Si", 0.1667, 0.1667, 0.3978], ["Si", 0.3333, 0.5, 0.3978], ["Si", 0.5, 0.8333, 0.3978], ["Si", 0.5, 0.3333, 0.3978], ["Si", 0.6667, 0.6667, 0.3978], ["Si", 0.8333, 0.0, 0.3978], ["Si", 0.6667, 0.1667, 0.3978], ["Si", 0.8333, 0.5, 0.3978], ["Si", 0.0, 0.8333, 0.3978], ["Si", 0.0, 0.3333, 0.3978], ["C", 1.0, 0.5, 0.3853], ["C", 0.1667, 0.8333, 0.3853], ["C", 0.0, 0.0, 0.3853], ["C", 0.1667, 0.3333, 0.3853], ["C", 0.3333, 0.6667, 0.3853], ["C", 0.3333, 0.1667, 0.3853], ["C", 0.5, 0.5, 0.3853], ["C", 0.6667, 0.8333, 0.3853], ["C", 0.5, 1.0, 0.3853], ["C", 0.6667, 0.3333, 0.3853], ["C", 0.8333, 0.6667, 0.3853], ["C", 0.8333, 0.1667, 0.3853], ["Si", 1.0, 0.5, 0.3473], ["Si", 0.1667, 0.8333, 0.3473], ["Si", 0.0, 0.0, 0.3473], ["Si", 0.1667, 0.3333, 0.3473], ["Si", 0.3333, 0.6667, 0.3473], ["Si", 0.3333, 0.1667, 0.3473], ["Si", 0.5, 0.5, 0.3473], ["Si", 0.6667, 0.8333, 0.3473], ["Si", 0.5, 1.0, 0.3473], ["Si", 0.6667, 0.3333, 0.3473], ["Si", 0.8333, 0.6667, 0.3473], ["Si", 0.8333, 0.1667, 0.3473], ["C", 0.1667, 0.6667, 0.3347], ["C", 0.3333, 0.0, 0.3347], ["C", 0.1667, 0.1667, 0.3347], ["C", 0.3333, 0.5, 0.3347], ["C", 0.5, 0.8333, 0.3347], ["C", 0.5, 0.3333, 0.3347], ["C", 0.6667, 0.6667, 0.3347], ["C", 0.8333, 0.0, 0.3347], ["C", 0.6667, 0.1667, 0.3347], ["C", 0.8333, 0.5, 0.3347], ["C", 0.0, 0.8333, 0.3347], ["C", 0.0, 0.3333, 0.3347], ["H", 0.1667, 0.6667, 0.3133], ["H", 0.3333, 0.0, 0.3133], ["H", 0.1667, 0.1667, 0.3133], ["H", 0.3333, 0.5, 0.3133], ["H", 0.5, 0.8333, 0.3133], ["H", 0.5, 0.3333, 0.3133], ["H", 0.6667, 0.6667, 0.3133], ["H", 0.8333, 0.0, 0.3133], ["H", 0.6667, 0.1667, 0.3133], ["H", 0.8333, 0.5, 0.3133], ["H", 0.0, 0.8333, 0.3133], ["H", 0.0, 0.3333, 0.3133], ["Si", 0.0028, 0.5046, 0.0003], ["Si", 0.1659, 0.8337, 0.9997], ["Si", 0.9994, 0.9991, 0.9992], ["Si", 0.1689, 0.3313, 0.0004], ["Si", 0.3342, 0.6681, 0.9979], ["Si", 0.3317, 0.1614, 0.9993], ["Si", 0.4996, 0.4989, 0.0078], ["Si", 0.6625, 0.8306, 0.998], ["Si", 0.4989, 0.0008, 0.9992], ["Si", 0.6677, 0.3348, 0.999], ["Si", 0.8404, 0.6697, 0.9997], ["Si", 0.8335, 0.1683, 0.001], ["C", 0.1684, 0.6683, 0.0123], ["C", 0.3326, 0.9987, 0.0128], ["C", 0.1669, 0.165, 0.012], ["C", 0.3331, 0.5001, 0.0126], ["C", 0.4999, 0.8335, 0.0118], ["C", 0.4993, 0.331, 0.0125], ["C", 0.6692, 0.6665, 0.0119], ["C", 0.8319, 0.9987, 0.0115], ["C", 0.667, 0.1689, 0.0123], ["C", 0.8337, 0.5005, 0.012], ["C", 0.0004, 0.8352, 0.0131], ["C", 0.0029, 0.3355, 0.0127], ["Si", 0.1674, 0.6677, 0.05], ["Si", 0.3325, 0.999, 0.0502], ["Si", 0.1661, 0.1653, 0.0501], ["Si", 0.3324, 0.5002, 0.0511], ["Si", 0.4997, 0.8339, 0.0496], ["Si", 0.4997, 0.3319, 0.0511], ["Si", 0.6678, 0.6674, 0.0509], ["Si", 0.8326, 0.9996, 0.0498], ["Si", 0.6668, 0.167, 0.0501], ["Si", 0.8337, 0.4999, 0.0501], ["Si", 0.0004, 0.8337, 0.0504], ["Si", 0.0004, 0.3337, 0.0505], ["C", 0.1667, 0.5, 0.063], ["C", 0.3333, 0.8333, 0.063], ["C", 0.1667, 1.0, 0.063], ["C", 0.3333, 0.3333, 0.063], ["C", 0.5, 0.6667, 0.063], ["C", 0.5, 0.1667, 0.063], ["C", 0.6667, 0.5, 0.063], ["C", 0.8333, 0.8333, 0.063], ["C", 0.6667, 1.0, 0.063], ["C", 0.8333, 0.3333, 0.063], ["C", 0.0, 0.6667, 0.063], ["C", 0.0, 0.1667, 0.063], ["Si", 0.1667, 0.5, 0.1009], ["Si", 0.3333, 0.8333, 0.1009], ["Si", 0.1667, 1.0, 0.1009], ["Si", 0.3333, 0.3333, 0.1009], ["Si", 0.5, 0.6667, 0.1009], ["Si", 0.5, 0.1667, 0.1009], ["Si", 0.6667, 0.5, 0.1009], ["Si", 0.8333, 0.8333, 0.1009], ["Si", 0.6667, 1.0, 0.1009], ["Si", 0.8333, 0.3333, 0.1009], ["Si", 0.0, 0.6667, 0.1009], ["Si", 0.0, 0.1667, 0.1009], ["C", 0.1667, 0.6667, 0.1136], ["C", 0.3333, 0.0, 0.1136], ["C", 0.1667, 0.1667, 0.1136], ["C", 0.3333, 0.5, 0.1136], ["C", 0.5, 0.8333, 0.1136], ["C", 0.5, 0.3333, 0.1136], ["C", 0.6667, 0.6667, 0.1136], ["C", 0.8333, 0.0, 0.1136], ["C", 0.6667, 0.1667, 0.1136], ["C", 0.8333, 0.5, 0.1136], ["C", 0.0, 0.8333, 0.1136], ["C", 0.0, 0.3333, 0.1136], ["Si", 0.1667, 0.6667, 0.1514], ["Si", 0.3333, 0.0, 0.1514], ["Si", 0.1667, 0.1667, 0.1514], ["Si", 0.3333, 0.5, 0.1514], ["Si", 0.5, 0.8333, 0.1514], ["Si", 0.5, 0.3333, 0.1514], ["Si", 0.6667, 0.6667, 0.1514], ["Si", 0.8333, 0.0, 0.1514], ["Si", 0.6667, 0.1667, 0.1514], ["Si", 0.8333, 0.5, 0.1514], ["Si", 0.0, 0.8333, 0.1514], ["Si", 0.0, 0.3333, 0.1514], ["C", 1.0, 0.5, 0.1639], ["C", 0.1667, 0.8333, 0.1639], ["C", 0.0, 0.0, 0.1639], ["C", 0.1667, 0.3333, 0.1639], ["C", 0.3333, 0.6667, 0.1639], ["C", 0.3333, 0.1667, 0.1639], ["C", 0.5, 0.5, 0.1639], ["C", 0.6667, 0.8333, 0.1639], ["C", 0.5, 1.0, 0.1639], ["C", 0.6667, 0.3333, 0.1639], ["C", 0.8333, 0.6667, 0.1639], ["C", 0.8333, 0.1667, 0.1639], ["Si", 1.0, 0.5, 0.2018], ["Si", 0.1667, 0.8333, 0.2018], ["Si", 0.0, 0.0, 0.2018], ["Si", 0.1667, 0.3333, 0.2018], ["Si", 0.3333, 0.6667, 0.2018], ["Si", 0.3333, 0.1667, 0.2018], ["Si", 0.5, 0.5, 0.2018], ["Si", 0.6667, 0.8333, 0.2018], ["Si", 0.5, 1.0, 0.2018], ["Si", 0.6667, 0.3333, 0.2018], ["Si", 0.8333, 0.6667, 0.2018], ["Si", 0.8333, 0.1667, 0.2018], ["C", 0.1667, 0.6667, 0.2145], ["C", 0.3333, 0.0, 0.2145], ["C", 0.1667, 0.1667, 0.2145], ["C", 0.3333, 0.5, 0.2145], ["C", 0.5, 0.8333, 0.2145], ["C", 0.5, 0.3333, 0.2145], ["C", 0.6667, 0.6667, 0.2145], ["C", 0.8333, 0.0, 0.2145], ["C", 0.6667, 0.1667, 0.2145], ["C", 0.8333, 0.5, 0.2145], ["C", 0.0, 0.8333, 0.2145], ["C", 0.0, 0.3333, 0.2145], ["H", 0.1667, 0.6667, 0.2359], ["H", 0.3333, 0.0, 0.2359], ["H", 0.1667, 0.1667, 0.2359], ["H", 0.3333, 0.5, 0.2359], ["H", 0.5, 0.8333, 0.2359], ["H", 0.5, 0.3333, 0.2359], ["H", 0.6667, 0.6667, 0.2359], ["H", 0.8333, 0.0, 0.2359], ["H", 0.6667, 0.1667, 0.2359], ["H", 0.8333, 0.5, 0.2359], ["H", 0.0, 0.8333, 0.2359], ["H", 0.0, 0.3333, 0.2359], ["O", 0.5951, 0.8787, 0.8884], ["Ba", 0.7148, 0.6604, 0.6131], ["O", 0.841, 0.1839, 0.8158], ["O", 0.6383, 0.4651, 0.841], ["Ba", 0.476, 0.2543, 0.6152], ["O", 0.7554, 0.6486, 0.777], ["O", 0.9347, 0.1789, 0.7395], ["O", 0.4543, 0.4166, 0.6551], ["O", 0.492, 0.0264, 0.5816], ["O", 0.0001, 0.9923, 0.966], ["O", 0.8741, 0.6602, 0.5796], ["O", 0.3613, 0.2567, 0.7709], ["O", 0.3176, 0.6621, 0.5832], ["Ti", 0.3964, 0.7806, 0.7515], ["Ba", 0.6786, 0.4828, 0.6794], ["Ti", 0.0222, 0.3336, 0.825], ["O", 0.1827, 0.1115, 0.6312], ["O", 0.8692, 0.8172, 0.9182], ["Ba", 0.0196, 0.5171, 0.8809], ["O", 0.5336, 0.8254, 0.725], ["O", 0.9462, 0.1057, 0.683], ["Ba", 0.3049, 0.7979, 0.8215], ["O", 0.4942, 0.4858, 0.5842], ["O", 0.9956, 0.983, 0.5822], ["Ba", 0.9221, 0.105, 0.6193], ["O", 0.524, 0.5623, 0.8871], ["Ti", 0.0166, 0.8622, 0.8849], ["O", 0.0014, 0.4997, 0.9672], ["O", 0.1298, 0.8852, 0.7968], ["O", 0.855, 0.6812, 0.9669], ["O", 0.5065, 0.7258, 0.8392], ["Ba", 0.9605, 0.8791, 0.6727], ["O", 0.4012, 0.6628, 0.7767], ["Ti", 0.9992, 0.8448, 0.9458], ["Ba", 0.5597, 0.2142, 0.8761], ["O", 0.9284, 0.7452, 0.7181], ["O", 0.9754, 0.3619, 0.628], ["Ti", 0.134, 0.9758, 0.6033], ["Ti", 0.4763, 0.7023, 0.8747], ["Ba", 0.2029, 0.3945, 0.7562], ["O", 0.652, 0.3385, 0.9661], ["O", 0.8292, 0.7656, 0.8618], ["O", 0.3835, 0.1445, 0.7165], ["Ba", 0.1873, 0.9321, 0.7485], ["Ba", 0.769, 0.8257, 0.7432], ["O", 0.1657, 0.3324, 0.9673], ["Ba", 0.066, 0.6243, 0.604], ["Ba", 0.5092, 0.5363, 0.8026], ["O", 0.4654, 0.4443, 0.722], ["Ba", 0.2263, 0.113, 0.8211], ["O", 0.4424, 0.0797, 0.8321], ["O", 0.788, 0.4597, 0.6344], ["O", 0.6582, 0.8107, 0.9661], ["O", 0.1242, 0.8737, 0.9167], ["Ba", 0.6179, 0.1839, 0.7946], ["O", 0.849, 0.3311, 0.7002], ["O", 0.0387, 0.8236, 0.6272], ["Ba", 0.3307, 0.818, 0.9307], ["O", 0.4418, 0.9572, 0.7652], ["Ti", 0.6894, 0.5774, 0.8702], ["O", 0.3443, 0.1633, 0.9671], ["O", 0.8276, 0.1922, 0.5832], ["Ti", 0.012, 0.3458, 0.954], ["Ti", 0.4665, 0.2988, 0.7401], ["O", 0.762, 0.5007, 0.8923], ["O", 0.33, 0.6538, 0.9663], ["O", 0.1701, 0.3308, 0.8072], ["Ti", 0.7903, 0.3094, 0.6151], ["O", 0.209, 0.6962, 0.7406], ["Ba", 0.6283, 0.5674, 0.9374], ["O", 0.6424, 0.3138, 0.7464], ["O", 0.4604, 0.2894, 0.9195], ["O", 0.665, 0.1549, 0.6331], ["O", 0.079, 0.0442, 0.8739], ["O", 0.0333, 0.5113, 0.8246], ["Ba", 0.0492, 0.5416, 0.6683], ["O", 0.8478, 0.1856, 0.968], ["Ba", 0.6077, 0.0986, 0.7149], ["Ti", 0.5026, 0.1913, 0.9444], ["O", 0.294, 0.633, 0.8863], ["O", 0.0929, 0.7842, 0.8632], ["O", 0.6709, 0.8416, 0.5847], ["O", 0.7073, 0.7317, 0.665], ["O", 0.4999, 0.0148, 0.9671], ["Ba", 0.2212, 0.3023, 0.8984], ["O", 0.1509, 0.8321, 0.9673], ["O", 0.2938, 0.1379, 0.5811], ["O", 0.1495, 0.3927, 0.7016], ["O", 0.5528, 0.0997, 0.9193], ["Ba", 0.2552, 0.2318, 0.6805], ["O", 0.1334, 0.3089, 0.5814], ["O", 0.0287, 0.2911, 0.86], ["O", 0.2895, 0.6599, 0.6484], ["Ba", 0.8094, 0.0007, 0.8532], ["Ba", 0.2891, 0.4568, 0.6163], ["Ba", 0.4498, 0.6396, 0.6841], ["O", 0.0068, 0.3232, 0.9195], ["Ba", 0.7435, 0.9965, 0.9309], ["O", 0.1805, 0.8576, 0.5805], ["Ti", 0.9625, 0.2458, 0.7055], ["Ba", 0.4967, 0.8756, 0.6154], ["O", 0.6957, 0.3477, 0.5831], ["Ba", 0.8988, 0.5426, 0.7452], ["Ba", 0.9163, 0.6755, 0.8175]]}, "definitions": "The barrier for holes is the channel's valence edge less the insulator's, and that for electrons is the insulator's conduction edge less the channel's. By our own rule, the glass's valence edge passes over one filled level for every 20 anions, which in oxides usually puts it 0.2 to 0.7 eV under the highest, and with nitrogen can put it further. Its conduction edge passes over up to as many empty levels that are spread over fewer than ten atoms.", "run_times": ["r²SCAN and HSE06 on the channel's crystal (8 atoms): 8 s on 16 vCPUs (Intel Xeon).", "melt, quench and vibrations of the glass with PET-MAD, 6 runs (92 atoms): 1,592 to 2,067 s each on 4 vCPUs (AMD EPYC).", "r²SCAN relaxation of the glass in the DFT code, 6 runs (92 atoms): 388 to 968 s each on 16 vCPUs (Intel Xeon).", "levels of the glass in the DFT code, once with HSE06 and twice with dielectric-dependent PBE0, 6 runs (92 atoms): 387 to 538 s each on 16 vCPUs (Intel Xeon).", "melt and quench of the insulator on the channel with PET-MAD, 10 runs (272 atoms): 1,308 to 2,145 s each on 16 vCPUs (AMD EPYC).", "r²SCAN relaxation of the stack in the DFT code, 10 runs (368 atoms): 304 to 616 s each on 16 vCPUs (Intel Xeon)."]}